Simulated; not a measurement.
{"series": "HfO2, in a cell of 32 formula units, as a film at +1% strain", "what_changes": "the film's plane", "about": "These values are gathered from the members' own records, and the series may have further members that aren't given here. A pair of members is compared in the methods that have both. The methods disagree on it if two put it in opposite orders, each by more than any stated margin, and it's otherwise too close to tell if one is within that margin. Signs are counted likewise. A percentage is null where the mean size is within the margin. Agreement between methods doesn't show that they're right.", "quantities": [{"quantity": "the monoclinic (P2₁/c) phase's energy over that of the polar phase in the film's named orientation, in meV per formula unit"}, {"quantity": "the tetragonal (P4₂/nmc) phase's energy over that of the polar phase in the film's named orientation, in meV per formula unit"}, {"quantity": "the best-oriented polar phase's energy over that of the polar phase in the film's named orientation, in meV per formula unit"}, {"quantity": "the polar phase's gap, in eV", "methods_and_checks": ["DFT, from structures that the learned potential PET-MAD proposed. Each semilocal functional has its own relaxations, and any other method is a single point on those of r²SCAN+rVV10. A film is a bulk cell, strained from its own composition's stress-free polar phase. The gap counts a defect's level. The nearest checks against measurements follow. The HSE06 gap, against a film of Hf0.5Zr0.5O2: 6% too high on 1 value (mark 10%). This met our marks."], "agreement": {"margin": 0.03, "all methods": {"on_each_pair's_order": {"agree": 0, "disagree": 0, "too_close_to_tell": 6}}, "r²SCAN against r²SCAN+rVV10": {"on_each_pair's_order": {"agree": 0, "disagree": 0, "too_close_to_tell": 6}, "mean_difference": 0.015, "mean_absolute_difference_as_percent_of_the_mean_size": 0.3}, "PBEsol against r²SCAN+rVV10": {"on_each_pair's_order": {"agree": 1, "disagree": 0, "too_close_to_tell": 5}, "mean_difference": -0.59, "mean_absolute_difference_as_percent_of_the_mean_size": 11.9}, "LDA against r²SCAN+rVV10": {"on_each_pair's_order": {"agree": 0, "disagree": 0, "too_close_to_tell": 6}, "mean_difference": -0.607, "mean_absolute_difference_as_percent_of_the_mean_size": 12.3}}}, {"quantity": "the barrier to uniform reversal by the tetragonal structure, in meV per formula unit"}, {"quantity": "the barrier to uniform reversal across the cation planes, in meV per formula unit"}, {"quantity": "the barrier on the lowest free path found, in meV per formula unit"}, {"quantity": "the polarisation that reverses by the tetragonal structure, in μC/cm²", "methods_and_checks": ["DFT, from structures that the learned potential PET-MAD proposed. Each semilocal functional has its own relaxations, and any other method is a single point on those of r²SCAN+rVV10. A film is a bulk cell, strained from its own composition's stress-free polar phase. The nearest checks against measurements follow, for r²SCAN+rVV10. The polarisation by the tetragonal route, against spontaneous ones inferred from Y-doped HfO2 films: 12% off on 3 values (mark 20%). This met our marks. That polarisation, against √3 times the remanent one of (111) HfO2 films with Ce, Y or Zr: 2.1 times as large on 5 values (mark 20%); the changes are 46% off; 2 of 2 go the right way. This missed our marks. A remanent value counts only the part of a film that is polar and switches."], "agreement": {"margin": 0.3, "all methods": {"on_each_pair's_order": {"agree": 3, "disagree": 0, "too_close_to_tell": 3}}, "r²SCAN against r²SCAN+rVV10": {"on_each_pair's_order": {"agree": 3, "disagree": 0, "too_close_to_tell": 3}, "mean_difference": -2.03, "mean_absolute_difference_as_percent_of_the_mean_size": 3.9}, "PBEsol against r²SCAN+rVV10": {"on_each_pair's_order": {"agree": 3, "disagree": 0, "too_close_to_tell": 3}, "mean_difference": 0.55, "mean_absolute_difference_as_percent_of_the_mean_size": 1.1}, "LDA against r²SCAN+rVV10": {"on_each_pair's_order": {"agree": 3, "disagree": 0, "too_close_to_tell": 3}, "mean_difference": 3.18, "mean_absolute_difference_as_percent_of_the_mean_size": 6.2}}}, {"quantity": "the polarisation that reverses across the cation planes, in μC/cm²", "methods_and_checks": ["DFT, from structures that the learned potential PET-MAD proposed. Each semilocal functional has its own relaxations, and any other method is a single point on those of r²SCAN+rVV10. A film is a bulk cell, strained from its own composition's stress-free polar phase. The nearest checks against measurements follow, for r²SCAN+rVV10. The polarisation by the tetragonal route, against spontaneous ones inferred from Y-doped HfO2 films: 12% off on 3 values (mark 20%). This met our marks. That polarisation, against √3 times the remanent one of (111) HfO2 films with Ce, Y or Zr: 2.1 times as large on 5 values (mark 20%); the changes are 46% off; 2 of 2 go the right way. This missed our marks. A remanent value counts only the part of a film that is polar and switches."], "agreement": {"margin": 0.3, "all methods": {"on_each_pair's_order": {"agree": 0, "disagree": 0, "too_close_to_tell": 6}}, "r²SCAN against r²SCAN+rVV10": {"on_each_pair's_order": {"agree": 0, "disagree": 0, "too_close_to_tell": 6}, "mean_difference": 1.35, "mean_absolute_difference_as_percent_of_the_mean_size": 1.9}, "PBEsol against r²SCAN+rVV10": {"on_each_pair's_order": {"agree": 0, "disagree": 0, "too_close_to_tell": 6}, "mean_difference": -0.45, "mean_absolute_difference_as_percent_of_the_mean_size": 0.6}, "LDA against r²SCAN+rVV10": {"on_each_pair's_order": {"agree": 0, "disagree": 0, "too_close_to_tell": 6}, "mean_difference": -1.03, "mean_absolute_difference_as_percent_of_the_mean_size": 1.5}}}]}